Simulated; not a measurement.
{"formula": "Co2B", "space_group": "I4/mcm", "property": "relaxed structure and ground state", "method": {"name": "LAK", "program": "VASP 6.6.1", "in_general": "The crystal is relaxed with density functional theory in VASP, a plane-wave PAW code, using LAK, a meta-GGA functional, with spin. DFT starts from a learned potential's guess (PET-MAD or PET-OMat) where that lies near the starting structure, and from the starting structure too where the guess goes far. A few collinear magnetic orders are tried wherever a moment survives, and the relaxation keeps the starting symmetry unless such an order lowers it. All this is at 0 K, for perfectly ordered crystals, without zero-point energy, spin–orbit coupling, a Hubbard U or long-range dispersion forces. VASP gives the energies, forces and stresses, and our own optimiser moves the atoms and the cell, with the stress corrected for the finite cutoff."}, "structure": {"cell": {"a": 5.012, "c": 4.305}, "sites": [["Co", "8h", 0.1684, 0.6684, 0], ["B", "4a", 0, 0, 0.25]], "relaxed_in": "LAK", "starting_structure": "a measured one from the Crystallography Open Database", "before_relaxation": {"space_group": "I4/mcm", "cell": {"a": 5.016, "c": 4.22}, "sites": [["Co", "8h", 0.1663, 0.6663, 0], ["B", "4a", 0, 0, 0.25]]}}, "values": {"volume_Å3_per_atom": 9.01, "density_g_per_cm3": 7.9, "formation_energy_eV_per_atom": -0.032, "band_gap_eV": 0.0, "magnetic_order": "ferromagnetic", "net_spin_moment_μB_per_formula_unit": 2.94, "largest_atomic_spin_moment_μB": 1.64}, "measured": ["Measured at an unlisted temperature: a = 5.016 Å and c = 4.220 Å (Anisotropy in single-crystal refractory compounds, Proceedings of an international symposium 1, 3, 1968; COD 1511063). The relaxed volume is 1.9% larger. In the measured cell, the relaxed fractional coordinates put every atom within 0.02 Å of its measured place."], "notes_on_the_results": {"notes": ["Relaxed Co₂B: space group I4/mcm, 6 atoms in the primitive cell, 9.01 Å³ per atom, 7.90 g/cm³", "Neighbours: Co has 4 B at 2.15 Å and 11 Co at 2.39 to 2.74 Å. B has 2 B at 2.15 Å and 8 Co at 2.15 Å.", "Formation energy: −0.032 eV per atom, from ferromagnetic fcc Co (space group Fm-3m; LAK puts this form 66 meV per atom lower than hcp Co) and α-rhombohedral B (space group R-3m).", "Magnetism: ferromagnetic, with a net moment of 2.94 μB per formula unit (μ₀M = 1.266 T). The moments within atomic spheres, whose radii are about 0.4 of each atom's shortest bond and so grow with it, are Co 1.64, B −0.08 μB.", "This is the lowest state found from 11 collinear starts. On the structure relaxed from parallel spins, rougher runs with fewer k-points give the states these energies in meV per Co, by the share of Co–Co pairs that are opposed: parallel, 0; none at 2.39 Å, half at 2.45 Å, half at 2.64 Å and none at 2.74 Å, +62; none at 2.39 Å, half at 2.45 Å, none at 2.64 Å and half at 2.74 Å, +83; none at 2.39 Å, half at 2.45 Å, half at 2.64 Å and all at 2.74 Å, +127; all at 2.39 Å, none at 2.45 Å, half at 2.64 Å and half at 2.74 Å, +159. With each relaxed and with the full k-points, the best other state lies 21 meV per Co higher. The list leaves out further states, from +131 up.", "Band gap (LAK): none, so it is a metal. The density of states at the Fermi level, averaged over about 0.1 eV, is 0.45 per eV per atom. Its spin polarisation is 48%, in favour of the minority spin."]}, "run_times": {"this_calculation": ["VASP, LAK single point, 11 runs: from 75 s (6 atoms, 5×5×5 k-mesh, spin-polarised, light settings) to 3.4 h (12 atoms, 256 k-points, spin-polarised, light settings) on 4 vCPUs, summing to 5.0 h.", "VASP, LAK single point, 3 runs (spin-polarised): from 7.8 min (24 atoms, 128 k-points, light settings) to 91 min (12 atoms, 256 k-points, light settings) on 16 vCPUs, summing to 1.8 h.", "The learned potential PET-OMat, finite-difference Hessian to precondition DFT's relaxation, 5 runs: from 7 s to 10 s (both of those: 12 atoms) on 4 vCPUs (AMD EPYC), summing to 46 s.", "VASP, LAK relaxation, 5 runs (spin-polarised): from 3.7 min (6 atoms, 360 k-points, 4 steps) to 1.9 h (12 atoms, 180 k-points, 8 steps) on 16 vCPUs, summing to 2.9 h.", "VASP, LAK single point with band energies (6 atoms, 864 k-points, bands at 216 k-points, spin-polarised): 5.9 min on 16 vCPUs (AMD EPYC).", "Together these used 98 vCPU-hours."]}}